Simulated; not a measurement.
{"formula": "Ca3Cr2O7", "space_group": "I4/mmm", "property": "effective masses", "method": {"name": "r²SCAN+U without spin–orbit coupling or phonons, as the bare bands' conductivity masses, averaged over each edge's carriers at 300 K", "program": "The DFT code and BoltzTraP2 26.3.1"}, "notes": ["A carrier's mass is the harmonic mean over directions.", "The distance to the next band is the least at one k-point, among the states within 0.1 eV of the edge.", "The moments are held in their order, which a real crystal may have lost at 300 K. Another order, even of nearly the same energy, can halve or double a heavy mass.", "Values are capped at 50 mₑ. A heavier mass is only rough, and the interpolation's noise can make it far too light.", "These masses can depend strongly on the U, and with the same U two codes differed by a quarter in one of our tests. Real carriers in such a crystal may hop as small polarons, which are left out.", "The remaining notes are on the crystal's structure and ground state.", "r²SCAN+U can choose the wrong magnetic order, or give one to a crystal that really has none."], "caution": "Some of these results are doubtful; see the notes after them.", "structure": {"cell": {"a": 3.781, "c": 18.906}, "sites": [["Ca", "2a", 0, 0, 0], ["Ca", "4e", 0, 0, 0.1821], ["Cr", "4e", 0, 0, 0.401], ["O", "2b", 0, 0, 0.5], ["O", "4e", 0, 0, 0.3024], ["O", "8g", 0, 0.5, 0.0973]], "relaxed_in": "r²SCAN+U (U = 1 eV on Cr)", "starting_structure": "a guess, made by putting other elements into a known structure and scaling its cell"}, "values": {"electron_mass_mₑ": 23, "electron_masses_by_direction_mₑ": {"in the ab plane": 19, "along c": 42}, "electron_density_of_states_mass_mₑ": 22, "effective_density_of_conduction_states_at_300_K_per_cm3": 2.6e+21, "distance_to_the_next_conduction_band_of_its_spin_eV": 0.0, "hole_mass_mₑ": 2.4, "hole_masses_by_direction_mₑ": {"in the ab plane": 1.6, "along c": "over 50"}, "hole_density_of_states_mass_mₑ": 3.8, "effective_density_of_valence_states_at_300_K_per_cm3": 1.8e+20, "distance_to_the_next_valence_band_of_its_spin_eV": 0.07}, "ground_state": {"method": "r²SCAN+U", "program": "dft", "energy_above_hull_meV_per_atom": 56, "magnetic_order": "antiferromagnetic", "kind_of_order_is_decided_in_this_method": false}, "notes_on_the_results": {"notes": ["Holes: 1.61 mₑ in the ab plane and 930 along c, with a harmonic mean of 2.41. Their density-of-states mass, with all bands and valleys, is 3.77 mₑ. At the edge's own wavevector, the next band of its spin lies 0.10 eV lower. Among the states within 0.1 eV of the edge, that vertical distance falls to about 0.07 eV.", "The gap of these bands, 0.54 eV, is well under HSE06's, 2.31, but HSE06 can overstate the gaps of such compounds, so either may be the nearer.", "The real crystal may be a metal, without these band edges.", "The magnetic cell is twice as large as the crystal's primitive cell. That folds the bands, so the next band can be the same one, brought from another wavevector.", "The remaining notes are on the crystal's structure and ground state.", "Another structure of this formula, one from Alexandria in space group Cmc2_1, lies 21 meV per atom below the crystal.", "The magnetic order is undecided, since a last start reached a state below the one that is given, and no other orders were tried there.", "Relaxed from bonds that are long and short in turn from ion to ion, which the starting structure's symmetry forbids, the crystal reaches a state with parallel spins that lies 61 meV per Cr below the state that is given, with a gap of about 0.5 eV. That shifts atoms by up to 0.36 Å, and the gain includes any tilts or other moves that come with it. So it would distort, and the values are the undistorted crystal's.", "In our tests on oxides of tetravalent or pentavalent Cr, so narrow a gap in r²SCAN with a U was typically a quarter of HSE06's. So it may be several times too narrow, though the only one that we could set against measurement was too wide."], "on_the_method": {"known_error": "We have no test on magnets or on bands as narrow as its electrons', whose masses depend strongly on the functional and the U, and whose real carriers often hop as small polarons."}}, "run_times": {"this_property": ["r²SCAN+U single point with band energies, 5 runs (24 atoms, 189 k-points, spin-polarised): from 43 s (bands at 52 k-points) to 2.7 min (bands at 320 k-points) on 16 vCPUs (AMD EPYC), summing to 7.5 min.", "BoltzTraP2, band interpolation and Boltzmann transport (24 atoms, 12 bands, 297 irreducible k-points): 7 s on 4 vCPUs (AMD EPYC).", "Together these used 2.0 vCPU-hours."]}}